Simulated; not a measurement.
{"reaction": "Sn(tfac)2 → Sn(tfac) + tfac", "what": "Loss of tfac from bis(trifluoroacetylacetonato)tin as a radical, in the gas", "ligands": {"tfac": "trifluoroacetylacetonato"}, "about": "Each species is calculated as one uncharged molecule in vacuum, in its lowest form found, whatever its form in a real solid, liquid or vapour. Molecules are chosen to fill series, and some have never been made.", "series": ["Loss of tfac from M(tfac)2 as a radical, in the gas", "Loss of X from SnX2 as a radical, in the gas"], "method": {"program": "The DFT code, in Gaussian basis sets, with all electrons and scalar relativity (X2C).", "structures": "Shapes, conformers and spins were searched with the learned potential OrbMol-v2. The lowest few of each spin were then relaxed in PBE0-D3(BJ), which also gave the harmonic vibrations. That used x2c-TZVPPall on C and H, and the energies' basis on other atoms.", "energies": "Single points on those structures, each with a search for lower electronic states, in x2c-TZVPPall (quadruple zeta from K on) with added diffuse functions, and with no counterpoise correction. Open shells are unrestricted, and so is a singlet where that lowers it. Each species has the spin that is lowest in ωB97M-V, which is the main method. ωB97M(2) is a double hybrid.", "CCSD(T)": "On restricted Hartree–Fock orbitals, in x2c-TZVPPall, plus MP2's change on going to x2c-QZVPPall with added diffuse functions. Hf to Hg instead have cc-pwCVTZ-PP and cc-pwCVQZ-PP, with core potentials. The valence is correlated, with any shells just under it, and the rest is frozen. It isn't extrapolated to a complete basis.", "thermal_terms": "An ideal gas at 1 bar, of rigid rotors with PBE0-D3(BJ)'s unscaled harmonic vibrations. The entropy of modes under about 100 cm⁻¹ is damped by Grimme's formula. Only one conformer counts, so entropies and free energies of floppy molecules are rough. All the methods share these terms, and the spin–orbit shift.", "charges_and_bond_orders": "Intrinsic charges and spin populations come from the DFT code's own form of intrinsic atomic orbitals, and bond orders are Wiberg–Mayer indices in similar orbitals.", "spin_orbit_coupling": "Its shift is that of self-consistent two-component PBE0, in a triple-zeta basis with spin–orbit core potentials on heavy atoms. A light degenerate radical has its first-order lowering instead, and a free F, Cl or Br atom has its hydride's shift plus that lowering (an atom's from the DFT code's built-in PBE atom)."}, "check_against_measurements": "This reaction counts as unchecked, as the check had too few cases like it. On 36 measured main-group bond enthalpies (nearly all to H, halogens or alkyls, and none of them to Ga or In), ωB97M-V is off by a mean of 10 kJ/mol (3.1%), and passes the marks that were set beforehand.", "check_of_the_search": "Of 139 random reactions that were searched again, with 2.5 times the effort and other random starts, 0 of 263 species and 2 of 32 saddles came out over 4 kJ/mol lower. The largest fall in a barrier was 41 kJ/mol (13%). The reaction enthalpies moved by a mean of 0.1 kJ/mol (0.04%). That leaves out 1 whose repeat hadn't ended.", "products_less_reactants": {"enthalpy_at_298_K_kJ_per_mol": {"ωB97M-V": 372.1, "PBE0-D3(BJ)": 355.7, "r²SCAN-D4": 364.9, "ωB97M(2)": 377.9, "CCSD(T)": 372.5}, "agreement": "The 5 values agree on its sign. They span 22 kJ/mol, or 6% of ωB97M-V's.", "its_parts_kJ_per_mol": {"ωB97M-V electronic energy": 383.2, "spin–orbit shift": -2.0, "PBE0-D3(BJ) zero-point energy": -9.6, "heating to 298 K": 0.4}, "PBE0-D3(BJ)_entropy_at_298_K_J_per_mol_K": 227, "ωB97M-V_Gibbs_energy_at_1_bar_kJ_per_mol": {"298 K": 304, "500 K": 257, "700 K": 209}, "D3(BJ)_dispersion's_part_of_PBE0's_value_kJ_per_mol": 21.1}, "the_broken_bond_in_PBE0-D3(BJ)": {"ligand": "tfac", "binds": "by 2 of its 2 possible donor atoms", "distances_Å": {"Sn–O": [2.151, 2.285]}, "sum_of_those_bonds'_orders": 0.8, "ligand's_intrinsic_charge_e": -0.51, "ligand's_Bader_charge_e": -0.74, "electronic_energy_to_part_the_unrelaxed_fragments_kJ_per_mol": 425, "their_relaxation_afterwards_kJ_per_mol": {"the rest": -8, "the ligand": -51}}, "ceilings_on_the_rate": {"method": "A rough ceiling, as no path was searched: the equilibrium constant, times the rate at which the two products would rejoin if every collision of hard spheres 5 Å across did so, and at most kT/h. A barrier to rejoining, a change of spin or the need to line up makes the real rate lower, perhaps by powers of ten. It's the forward rate alone, in the high-pressure limit, so a small molecule at a reactor's pressure can be far slower, and a surface far faster. The rates aren't checked against measurements, and an error of 10 kJ/mol changes one 8-fold at 300 °C. The methods share their entropies, whose error can be tenfold too, and isn't in the spread.", "200 °C": {"log10_of_the_rate_per_s": {"ωB97M-V": -19.4, "PBE0-D3(BJ)": -17.6, "r²SCAN-D4": -18.6, "ωB97M(2)": -20.1, "CCSD(T)": -19.5}, "spread_across_methods_in_powers_of_ten": 2.5, "in_ωB97M-V": {"set_by": "the products' parting", "ΔH_kJ_per_mol": 370, "log10_of_the_prefactor_of_exp(−ΔH/RT)_per_s": 21.4}}, "300 °C": {"log10_of_the_rate_per_s": {"ωB97M-V": -12.3, "PBE0-D3(BJ)": -10.8, "r²SCAN-D4": -11.6, "ωB97M(2)": -12.8, "CCSD(T)": -12.3}, "spread_across_methods_in_powers_of_ten": 2.0, "in_ωB97M-V": {"set_by": "the products' parting", "ΔH_kJ_per_mol": 369, "log10_of_the_prefactor_of_exp(−ΔH/RT)_per_s": 21.4}}, "400 °C": {"log10_of_the_rate_per_s": {"ωB97M-V": -7.2, "PBE0-D3(BJ)": -6.0, "r²SCAN-D4": -6.7, "ωB97M(2)": -7.7, "CCSD(T)": -7.3}, "spread_across_methods_in_powers_of_ten": 1.7, "in_ωB97M-V": {"set_by": "the products' parting", "ΔH_kJ_per_mol": 368, "log10_of_the_prefactor_of_exp(−ΔH/RT)_per_s": 21.3}}}, "species": [{"species": "Sn(tfac)2", "name": "bis(trifluoroacetylacetonato)tin", "formula": "C10H8F6O4Sn", "spin": "singlet", "spins_tried": ["singlet", "triplet"], "starts_relaxed": {"by the learned potential": 38, "by DFT, until clearly higher": 4}, "in_PBE0-D3(BJ)": {"bonds_to_the_centre": [{"ligand": "tfac", "count": 2, "binds": "by 2 of its 2 possible donor atoms", "distances_Å": {"Sn–O": [2.151, 2.285]}, "sum_of_those_bonds'_orders": 0.8, "ligand's_intrinsic_charge_e": -0.51}], "angles_degrees": {"O–Sn–O": [77, 79, 90, 145]}, "centre's_charge_e": {"intrinsic": 1.01, "Bader": 1.48}, "dipole_moment_D": 0.07, "highest_filled_level_eV": -7.43, "orbital_gap_eV": 5.33, "zero_point_energy_kJ_per_mol": 470.4, "entropy_at_298_K_J_per_mol_K": 650, "strongest_harmonic_infrared_bands_[cm⁻¹,km/mol]": [[1185, 476], [1326, 742], [1586, 444], [1682, 745], [1703, 421]], "atoms_Å": "Sn 0.000 0.000 0.000; F 4.927 -0.020 -2.381; C 4.175 0.456 -1.387; F 3.985 1.760 -1.615; F 4.875 0.341 -0.257; C 2.828 -0.263 -1.254; O 2.109 0.249 -0.340; C 2.557 -1.324 -2.078; C 1.391 -2.123 -1.960; C 1.204 -3.255 -2.919; O 0.498 -1.937 -1.104; H 3.286 -1.589 -2.827; H 2.150 -3.639 -3.295; H 0.630 -2.875 -3.771; H 0.624 -4.048 -2.451; F 0.356 2.281 -4.963; C -0.128 1.274 -4.236; F 0.504 0.160 -4.619; F -1.419 1.133 -4.543; C 0.038 1.487 -2.727; O -0.378 0.488 -2.060; C 0.577 2.664 -2.279; C 0.669 3.004 -0.904; C 1.280 4.319 -0.536; O 0.278 2.268 0.028; H 0.910 3.385 -3.008; H 0.855 4.678 0.399; H 1.164 5.063 -1.323; H 2.350 4.155 -0.380"}}, {"species": "Sn(tfac)", "name": "(trifluoroacetylacetonato)tin", "formula": "C5H4F3O2Sn", "spin": "doublet", "⟨S²⟩_in_ωB97M-V": 0.754, "spins_tried": ["doublet", "quartet"], "starts_relaxed": {"by the learned potential": 50, "by DFT, until clearly higher": 4}, "in_PBE0-D3(BJ)": {"bonds_to_the_centre": [{"ligand": "tfac", "count": 1, "binds": "by 2 of its 2 possible donor atoms", "distances_Å": {"Sn–O": [2.179, 2.183]}, "sum_of_those_bonds'_orders": 0.93, "ligand's_intrinsic_charge_e": -0.46}], "angles_degrees": {"O–Sn–O": [83]}, "centre's_charge_e": {"intrinsic": 0.46, "Bader": 0.74}, "centre's_intrinsic_spin_population": 0.96, "dipole_moment_D": 3.21, "highest_filled_level_eV": -4.4, "orbital_gap_eV": 2.03, "zero_point_energy_kJ_per_mol": 234.2, "entropy_at_298_K_J_per_mol_K": 461, "strongest_harmonic_infrared_bands_[cm⁻¹,km/mol]": [[1198, 238], [1222, 181], [1328, 404], [1575, 172], [1684, 675]], "atoms_Å": "Sn 0.000 0.000 0.000; F -3.141 2.862 -2.297; C -2.866 3.264 -1.057; F -3.988 3.763 -0.532; F -1.976 4.254 -1.131; C -2.289 2.097 -0.238; O -1.230 1.638 -0.743; C -2.959 1.698 0.902; C -2.545 0.645 1.742; C -3.365 0.314 2.947; O -1.518 -0.064 1.567; H -3.860 2.227 1.167; H -2.738 0.402 3.837; H -3.683 -0.729 2.882; H -4.236 0.956 3.049"}}, {"species": "tfac", "name": "the neutral radical of the trifluoroacetylacetonato ligand", "formula": "C5H4F3O2", "smiles": "CC(=O)C=C([O])C(F)(F)F", "spin": "doublet", "⟨S²⟩_in_ωB97M-V": 0.773}], "run_times": ["search over shapes, conformers and spins, with the learned potential OrbMol-v2, 3 runs (14 to 29 atoms): 53 to 346 s each on 4 vCPUs (AMD EPYC).", "PBE0-D3(BJ) relaxations and vibrations, in the DFT code (29 atoms): 1,376 s on 16 vCPUs (AMD EPYC).", "single points in four functionals, with PBE0's charges and bond orders, in the DFT code (29 atoms): 278 s on 16 vCPUs (AMD EPYC).", "PBE0-D3(BJ) relaxations and vibrations, in the DFT code, 2 runs (14 to 15 atoms): 89 to 762 s each on 8 vCPUs (AMD EPYC).", "single points in four functionals, with PBE0's charges and bond orders, in the DFT code, 2 runs (14 to 15 atoms): 87 to 228 s each on 8 vCPUs (AMD EPYC).", "PBE0 single points without and with spin–orbit coupling, in the DFT code (29 atoms): 33 s on 16 vCPUs (AMD EPYC).", "CCSD(T) in a triple-zeta basis, and MP2 in a quadruple-zeta one, in the DFT code, 2 runs (15 to 29 atoms): 84 to 155 s each on one H200.", "PBE0 single points without and with spin–orbit coupling, in the DFT code (15 atoms): 115 s on 8 vCPUs (AMD EPYC).", "PBE0 single points without and with spin–orbit coupling, in the DFT code (14 atoms): 181 s on 4 vCPUs (AMD EPYC).", "CCSD(T) in a triple-zeta basis, and MP2 in a quadruple-zeta one, in the DFT code, in which at least one calculation stopped for want of memory (14 atoms): 217 s on 16 vCPUs (AMD EPYC).", "CCSD(T) in a triple-zeta basis, and MP2 in a quadruple-zeta one, in the DFT code (14 atoms): 1,114 s on 32 vCPUs (AMD EPYC).", "PBE0-D3(BJ) single points of the two unrelaxed fragments, in the DFT code (15 atoms): 15 s on 16 vCPUs (AMD EPYC)."]}